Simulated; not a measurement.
{"formula": "SrAg2TeO6", "space_group": "P2_1/c", "property": "relaxed structure and formation energy", "method": {"name": "r²SCAN", "program": "dft", "known_error": "On oxides and halides in our tests, it missed measured formation enthalpies by 0.07 eV per atom and volumes by 1% on average. Its competing phases and elements may have used any of our builds. Put on one zero, their energies agreed within 0.13 meV per atom in nine of ten, but about one magnetic run in fifty ended in another state."}, "notes": ["A learned potential took the relaxation's first steps, and DFT finished it. No distortion of lower symmetry was looked for, except any that an order of spins or orbitals brings, so the crystal may be unstable against one.", "The values with spin–orbit coupling rest on a further run, with no atom moved and the spins started along c. All the others leave it out.", "The hull is built from a list of measured and predicted phases of these elements, in the same method. Most of those were relaxed by a learned potential and then loosely by DFT, which in a few left the potential's cell as it was.", "In our tests the cohesive energies of 22 transition metals missed by 0.4 eV per atom on average, and a compound carries its elements' errors in proportion.", "A label such as O1 counts that element's sites, in the structure's order.", "Our list of phases has no other structure of this formula, so none was compared.", "Its gap is called direct or indirect in the zone of the magnetic cell, which is twice as large as the crystal's primitive cell and folds its bands.", "r²SCAN can choose the wrong magnetic order, or give one to a crystal that really has none."], "caution": "Some of these results are doubtful; see the notes after them.", "structure": {"cell": {"a": 5.429, "b": 6.001, "c": 9.738, "beta": 120.94}, "sites": [["Ag", "4e", 0.225, 0.0715, 0.7134], ["Sr", "2a", 0, 0, 0], ["Te", "2d", 0.5, 0, 0.5], ["O", "4e", 0.1512, 0.1036, 0.2977], ["O", "4e", 0.2702, 0.6681, 0.0561], ["O", "4e", 0.452, 0.2488, 0.6091]], "relaxed_in": "r²SCAN", "before_relaxation": {"source": "a calculated one from the Alexandria database", "space_group": "P2_1/c", "cell": {"a": 5.512, "b": 6.09, "c": 9.885, "beta": 120.86}, "sites": [["Ag", "4e", 0.2209, 0.0712, 0.7117], ["Sr", "2a", 0, 0, 0], ["Te", "2d", 0.5, 0, 0.5], ["O", "4e", 0.1505, 0.1017, 0.2969], ["O", "4e", 0.2721, 0.6713, 0.0555], ["O", "4e", 0.4481, 0.2473, 0.608]]}}, "values": {"formation_energy_eV_per_atom": -1.164, "energy_above_hull_meV_per_atom": 76, "cohesive_energy_eV_per_atom": 3.85, "band_gap_eV": 0.44, "gap_is_direct": false, "least_direct_gap_eV": 0.48, "density_g_per_cm3": 6.43, "volume_Å3_per_atom": 13.61, "magnetic_order": "antiferromagnetic", "kind_of_order_is_decided_in_this_method": true, "net_moment_μB_per_formula_unit": 0.0, "formation_energy_with_spin_orbit_eV_per_atom": -1.158, "band_gap_with_spin_orbit_eV": 0.43, "dimensions_of_bonding": 3, "is_polar": false, "nearest_neighbours_Å": {"Te–O": 1.89, "Ag–O": 2.21, "Sr–O": 2.37}, "neighbours": {"Ag": "7 O (4 at 2.21 to 2.25 and 3 at 2.59 to 2.94 Å)", "Sr": "6 O (2 at 2.37, 2 at 2.60 and 2 at 2.65 Å) [SrO₆ octahedron, uneven bonds, angles 74 to 106°; 2 more O at 3.45 Å]", "Te": "6 O (2 at 1.89, 2 at 1.93 and 2 at 2.00 Å) [TeO₆ octahedron]", "O1": "1 Te at 2.00 Å, 2 Ag at 2.23 and 2.25 Å and 1 Sr at 2.65 Å", "O2": "1 Te at 1.89 Å, 3 Ag (1 at 2.21, 1 at 2.68 and 1 at 2.94 Å) and 1 Sr at 2.37 Å", "O3": "1 Te at 1.93 Å, 2 Ag at 2.23 and 2.59 Å and 1 Sr at 2.60 Å"}, "shortest_distances_of_other_pairs_Å": {"Ag–Sr": 3.13, "Ag–Te": 3.15, "Ag–Ag": 3.68}, "lowest_mixture_of_other_formulas": [{"formula": "SrTeO4", "space_group": "Pbcn", "share_of_atoms": 0.6, "formation_energy_eV_per_atom": -1.962, "structure_is_from": "the Materials Project"}, {"formula": "AgO", "space_group": "P2_1/c", "share_of_atoms": 0.4, "formation_energy_eV_per_atom": -0.156, "structure_is_from": "the Materials Project"}], "energy_above_that_mixture_meV_per_atom": 76}, "notes_on_the_results": {"notes": ["Through its 7 O, Ag shares a face with 1 Sr, edges with 3 Ag, 1 Sr and 3 Te, and corners with 4 Ag, 2 Sr and 1 Te. Through its 6 O, Sr shares faces with 2 Ag, edges with 2 Ag, and corners with 4 Ag and 6 Te. Through its 6 O, Te shares edges with 6 Ag, and corners with 2 Ag and 6 Sr.", "The formation energy is relative to fcc Ag, fcc Sr (ferromagnetic in r²SCAN, unlike the real metal; the moments lower that metal by about 8 meV per Sr atom), trigonal Te and O₂ molecules.", "In r²SCAN, a gap as narrow as this crystal's is often half the real one, or less."]}, "run_times": {"relaxation_and_ground_state": ["The learned potential PET-MAD, first guess at the structure, which DFT may not use (20 atoms): 11 s on 4 vCPUs (AMD EPYC).", "r²SCAN single point, 4 runs (20 atoms): from 14 s (96 k-points, light settings) to 28 s (36 k-points, spin-polarised) on 4 vCPUs (AMD EPYC), summing to 78 s.", "r²SCAN single point, 16 runs: from 15 s (20 atoms, 96 k-points, spin-polarised, light settings) to 34 s (40 atoms, 72 k-points, spin-polarised) on 16 vCPUs (AMD EPYC), summing to 6.1 min.", "r²SCAN relaxation, 3 runs: from 21 s (20 atoms, 140 k-points, 8 steps) to 36 s (40 atoms, 36 k-points, spin-polarised, 5 steps) on 16 vCPUs (AMD EPYC), summing to 83 s.", "r²SCAN single point with band energies, 4 runs (40 atoms, spin-polarised): from 30 s (24 k-points, bands at 16 k-points) to 1.9 min (72 k-points, bands at 95 k-points) on 16 vCPUs (AMD EPYC), summing to 4.4 min.", "r²SCAN+SOC single point with band energies (40 atoms, 24 k-points, bands at 16 k-points): 89 s on 16 vCPUs (AMD EPYC).", "Together these used 3.7 vCPU-hours."]}}